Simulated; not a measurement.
{"formula": "CaPdAu4", "space_group": "F-43m", "property": "relaxed structure and formation energy", "method": {"name": "r²SCAN", "program": "our DFT code", "known_error": "On alloys and other crystals with few anions or none in our tests, it missed measured formation enthalpies by 0.05 eV per atom and volumes by 1.5% on average. Its competing phases and elements may have used any of our builds. Put on one zero, their energies agreed within 0.13 meV per atom in nine of ten, but about one magnetic run in fifty ended in another state."}, "notes": ["A learned potential took the relaxation's first steps, and DFT finished it. No distortion of lower symmetry was looked for, except any that an order of spins or orbitals brings, so the crystal may be unstable against one.", "The values with spin–orbit coupling rest on a further run, with no atom moved. All the others leave it out. In our tests on six compounds, our DFT code and VASP differed by 0.01 eV per atom on average in the coupling's effect on the formation energy.", "The hull is built from a list of measured and predicted phases of these elements, in the same method. Most of those were relaxed by a learned potential and then loosely by DFT, which in a few left the potential's cell as it was.", "In our tests the cohesive energies of 22 transition metals missed by 0.4 eV per atom on average, and a compound carries its elements' errors in proportion.", "The states at the Fermi level are averaged over about 0.1 eV.", "The formation energy is relative to fcc Ca, fcc Pd (ferromagnetic in r²SCAN, unlike the real metal; the moments lower that metal by about 10 meV per Pd atom) and fcc Au.", "Our list of phases has no other structure of this formula, so none was compared."], "values": {"formation_energy_eV_per_atom": -0.436, "energy_above_hull_meV_per_atom": 51, "cohesive_energy_eV_per_atom": 3.75, "band_gap_eV": 0.0, "states_at_fermi_level_per_eV_per_atom": 0.23, "unenhanced_sommerfeld_coefficient_mJ_per_K2_per_mol_of_atoms": 0.54, "density_g_per_cm3": 13.39, "volume_Å3_per_atom": 19.31, "magnetic_order": "none", "formation_energy_with_spin_orbit_eV_per_atom": -0.448, "band_gap_with_spin_orbit_eV": 0.0, "states_at_fermi_level_with_spin_orbit_per_eV_per_atom": 0.24, "dimensions_of_bonding": 3, "is_polar": false, "nearest_neighbours_Å": {"Au–Au": 2.73, "Ca–Au": 3.21, "Pd–Au": 3.21}, "neighbours": {"Ca": "12 Au at 3.21 Å and 4 Pd at 3.35 Å", "Pd": "12 Au at 3.21 Å and 4 Ca at 3.35 Å", "Au": "6 Au (3 at 2.73 and 3 at 2.74 Å), 3 Pd at 3.21 Å and 3 Ca at 3.21 Å [icosahedron]"}, "lowest_mixture_of_other_formulas": [{"formula": "Ca2Pd3Au9", "space_group": "C222", "share_of_atoms": 0.7, "formation_energy_eV_per_atom": -0.447, "structure_is_by_analogy": true}, {"formula": "Ca2Au7", "space_group": "Cmcm", "share_of_atoms": 0.25, "formation_energy_eV_per_atom": -0.571, "structure_is_by_analogy": true}, {"formula": "Ca2Pd3Au4", "space_group": "Fmmm", "share_of_atoms": 0.05, "formation_energy_eV_per_atom": -0.624, "structure_is_from": "Alexandria"}], "energy_above_that_mixture_meV_per_atom": 51}, "structure": {"cell": {"a": 7.738}, "sites": [["Ca", "4a", 0, 0, 0], ["Pd", "4c", 0.25, 0.25, 0.25], ["Au", "16e", 0.6246, 0.6246, 0.6246]], "relaxed_in": "r²SCAN", "before_relaxation": {"source": "a calculated one from the Alexandria database", "space_group": "F-43m", "cell": {"a": 7.815}, "sites": [["Ca", "4a", 0, 0, 0], ["Pd", "4c", 0.25, 0.25, 0.25], ["Au", "16e", 0.6247, 0.6247, 0.6247]]}}, "notes_on_the_results": {"notes": ["The relaxed crystal is itself among the listed phases, one from Alexandria.", "No lower state came from starting with parallel spins.", "Its electrons could fill whole bands, but these overlap the next by at least 1.71 eV."]}, "run_times": {"relaxation_and_ground_state": ["The learned potential PET-MAD, first guess at the structure, which DFT may not use (6 atoms): 12 s on 4 vCPUs (AMD EPYC).", "Our DFT code, r²SCAN single point, 5 runs (6 atoms): from 7 s (7×7×7 k-mesh, light settings) to 10 s (7×7×7 k-mesh, spin-polarised, light settings) on 4 vCPUs (AMD EPYC), summing to 44 s.", "Our DFT code, r²SCAN relaxation (6 atoms, 7×7×7 k-mesh, 4 steps): 11 s on 4 vCPUs (AMD EPYC).", "Our DFT code, r²SCAN single point with band energies (6 atoms, 7×7×7 k-mesh, bands at 72 k-points): 14 s on 4 vCPUs (AMD EPYC).", "Our DFT code, r²SCAN single point with density of states (6 atoms, 6×6×6 k-mesh, 12×12×12 k-mesh for the density of states): 15 s on 4 vCPUs (AMD EPYC).", "Our DFT code, r²SCAN+SOC single point with density of states (6 atoms, 6×6×6 k-mesh, 12×12×12 k-mesh for the density of states): 15 s on 16 vCPUs (AMD EPYC).", "Together these used 10 vCPU-minutes."]}}